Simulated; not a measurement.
{"formula": "Mn15Si26", "space_group": "I-42d", "property": "relaxed structure and ground state", "method": {"name": "RPBE", "program": "dft", "in_general": "The crystal is relaxed with density functional theory in a plane-wave PAW code, using RPBE, a GGA functional, with spin. DFT starts from a learned potential's guess (PET-MAD or PET-OMat) where that lies near the starting structure, and from the starting structure too where the guess goes far. A few collinear magnetic orders are tried wherever a moment survives, and the relaxation keeps the starting symmetry unless such an order lowers it. All this is at 0 K, for perfectly ordered crystals, without zero-point energy, spin–orbit coupling, a Hubbard U or long-range dispersion forces."}, "structure": {"cell": {"a": 5.522, "c": 65.372}, "sites": [["Mn", "4a", 0, 0, 0], ["Mn", "8c", 0, 0, 0.0662], ["Mn", "8c", 0, 0, 0.1336], ["Mn", "8c", 0, 0, 0.1988], ["Mn", "8c", 0, 0, 0.2673], ["Mn", "8c", 0, 0, 0.3318], ["Mn", "8c", 0, 0, 0.4011], ["Mn", "8c", 0, 0, 0.4652], ["Si", "8d", 0.347, 0.25, 0.125], ["Si", "16e", 0.1543, 0.6963, 0.2197], ["Si", "16e", 0.1531, 0.211, 0.8956], ["Si", "16e", 0.1529, 0.7293, 0.4896], ["Si", "16e", 0.1628, 0.168, 0.433], ["Si", "16e", 0.1564, 0.1845, 0.1647], ["Si", "16e", 0.1591, 0.6751, 0.9511]], "relaxed_in": "RPBE", "starting_structure": "a measured one from the Crystallography Open Database", "before_relaxation": {"space_group": "I-42d", "cell": {"a": 5.531, "c": 65.311}, "sites": [["Mn", "4a", 0, 0, 0], ["Mn", "8c", 0, 0, 0.0653], ["Mn", "8c", 0, 0, 0.133], ["Mn", "8c", 0, 0, 0.1996], ["Mn", "8c", 0, 0, 0.2669], ["Mn", "8c", 0, 0, 0.3326], ["Mn", "8c", 0, 0, 0.4013], ["Mn", "8c", 0, 0, 0.4644], ["Si", "8d", 0.3479, 0.25, 0.125], ["Si", "16e", 0.1485, 0.6811, 0.2189], ["Si", "16e", 0.1523, 0.2256, 0.8937], ["Si", "16e", 0.1555, 0.7161, 0.4881], ["Si", "16e", 0.1566, 0.1657, 0.432], ["Si", "16e", 0.1591, 0.1878, 0.1652], ["Si", "16e", 0.1642, 0.6833, 0.952]]}}, "values": {"volume_Å3_per_atom": 12.15, "density_g_per_cm3": 5.18, "formation_energy_eV_per_atom": -0.376, "band_gap_eV": 0.0, "magnetic_order": "ferromagnetic", "net_spin_moment_μB_per_formula_unit": 0.71, "largest_atomic_spin_moment_μB": 0.17}, "measured": ["The calculation began from the structure of COD 2310427 (Knott et al., Acta Crystallographica, 1967)."], "notes_on_the_results": {"notes": ["Relaxed Mn₁₅Si₂₆: space group I-42d, 82 atoms in the primitive cell, 12.15 Å³ per atom, 5.18 g/cm³", "Neighbours: Mn1, Mn3, Mn5, Mn7 and Mn8 have 8 Si at 2.31 to 2.56 Å and 4 Mn at 2.96 to 2.99 Å. Mn2 has 10 Si (4 at 2.30 to 2.31 and 6 at 2.61 to 2.88 Å) and 4 Mn (2 at 2.93 and 2 at 2.94 Å). Mn4 and Mn6 have 8 Si at 2.29 to 2.60 Å and 4 Mn at 2.93 to 2.98 Å. Si1 has 4 Mn (2 at 2.35 and 2 at 2.43 Å) and 2 Si at 2.71 Å. Si2 and Si6 have 5 Mn at 2.31 to 2.72 Å and 4 Si at 2.46 to 2.76 Å. Si3 has 5 Mn (4 at 2.33 to 2.52 and 1 at 2.88 Å) and 7 Si at 2.55 to 2.90 Å. Si4 has 4 Mn at 2.34 to 2.47 Å and 6 Si at 2.62 to 2.88 Å. Si5 and Si7 have 5 Mn at 2.29 to 2.61 Å and 5 Si at 2.44 to 2.77 Å.", "Formation energy: −0.376 eV per atom, from α-Mn (space group I-43m, taken as ferrimagnetic, unlike the real metal) and Si (space group Fd-3m).", "Magnetism: undecided, since a doubled cell would be over our limit of 160 atoms, and so spins that are one cell apart couldn't be opposed, as in Mn–Mn pairs at 5.52 Å. The results here are for the lowest order that was found without doubling the cell, which is ferromagnetic, with a net moment of 0.71 μB per formula unit (μ₀M = 0.017 T). There too, the lowest states are too close to rank with confidence. The moments within atomic spheres, whose radii are about 0.4 of each atom's shortest bond and so grow with it, are Mn2 0.17, Mn4 0.13, Mn6 0.08, Mn8 0.04 μB. DFT often gives a metal weak moments that the real one lacks, so these may not be real.", "No state is clearly lower than this one, of those found from 21 collinear starts. On the structure relaxed from parallel spins, rougher runs with fewer k-points give the states these energies in meV per magnetic atom: parallel, 0; no moments, +2.0. With the full k-points, and relaxed only where that promised a gain, the best other state lies 2.0 meV per magnetic atom higher. One rougher run, whose opposed spins are slight within the atomic spheres, ended 0.8 meV per magnetic atom above parallel spins, and isn't counted among the other states. The atoms that count as magnetic here are 27% of the Mn.", "Band gap (RPBE): none, so it is a metal. Its Fermi level lies about 0.1 eV below a gap of about 0.7 eV, with 2 holes between them for every 82 atoms. The density of states at the Fermi level, averaged over about 0.1 eV, is 0.42 per eV per atom. Its spin polarisation is 55%, in favour of the minority spin. It is on the verge of being a half-metal, and isn't counted as one: the majority spin has a gap of 0.83 eV, with the Fermi level within 0.05 eV of its lower edge."]}, "run_times": {"this_calculation": ["The learned potential PET-OMat, first guess at the structure, which DFT may not use (82 atoms): 13 s on 4 vCPUs (AMD EPYC).", "RPBE single point, 19 runs (82 atoms): from 35 s (49 k-points, light settings) to 10 min (121 k-points, spin-polarised) on 16 vCPUs, summing to 53 min.", "RPBE relaxation, 3 runs (82 atoms, 49 k-points, spin-polarised): from 3.1 min (6 steps) to 14 min (8 steps) on 16 vCPUs (Intel Xeon), summing to 22 min.", "RPBE single point, with its SCF unconverged, 2 runs (82 atoms, 49 k-points, spin-polarised, light settings): 22 to 28 min each on 16 vCPUs (Intel Xeon).", "RPBE single point, 5 runs (82 atoms, 49 k-points, spin-polarised, light settings): 14 to 64 min each on 32 vCPUs, summing to 2.5 h.", "RPBE single point (82 atoms, 49 k-points, spin-polarised, light settings): 17 min on 16 vCPUs (Intel Xeon).", "RPBE single point with band energies, 2 runs (82 atoms, 121 k-points, spin-polarised): 8.8 min (bands at 23 k-points) and 19 min (bands at 55 k-points) on 16 vCPUs (Intel Xeon).", "Together these used 125 vCPU-hours."]}}